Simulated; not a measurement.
{"formula": "Ce4UO10", "space_group": "I4/m", "property": "relaxed structure and formation energy", "method": {"name": "r²SCAN+U (U = 1 eV on Ce and 1 eV on uranium)", "program": "dft", "known_error": "On oxides and halides of Ce and uranium in our tests, it missed measured formation enthalpies by 0.04 eV per atom on average."}, "notes": ["A learned potential took the relaxation's first steps, and DFT finished it. No distortion of lower symmetry was looked for, except any that an order of spins or orbitals brings, so the crystal may be unstable against one.", "The values with spin–orbit coupling rest on a further run, with no atom moved and the spins started along c. All the others leave it out.", "The hull is built from a list of measured and predicted phases of these elements, in the same method. Most of those were relaxed by a learned potential and then loosely by DFT, which in a few left the potential's cell as it was.", "The energies of the metals with a U, and of O₂, F₂ and Cl₂, each have a shift that is fitted to measured formation enthalpies.", "The states at the Fermi level are averaged over about 0.1 eV.", "A label such as O1 counts that element's sites, in the structure's order.", "The formation energy is relative to Ce's fitted energy, uranium's fitted energy and O₂'s fitted energy.", "The moments on uranium are the spins alone, without the orbital moment, which opposes the spin and is usually as large or larger. The real moments on uranium, and their order, may be quite different, or they may vanish.", "Uranium has no stable isotope, so this crystal is radioactive.", "The formation energy isn't corrected for spin–orbit coupling.", "r²SCAN+U can choose the wrong magnetic order, or give one to a crystal that really has none.", "The moment on Ce is the spin alone, without the orbital moment, which opposes the spin and is usually larger."], "caution": "Some of these results are doubtful; see the notes after them.", "structure": {"cell": {"a": 8.626, "c": 5.445}, "sites": [["Ce", "8h", 0.1989, 0.4005, 0], ["U", "2a", 0, 0, 0], ["O", "4d", 0, 0.5, 0.25], ["O", "16i", 0.0983, 0.1937, 0.2423]], "relaxed_in": "r²SCAN+U (U = 1 eV on Ce and 1 eV on uranium)", "before_relaxation": {"source": "a calculated one from the Alexandria database", "space_group": "I4/m", "cell": {"a": 8.626, "c": 5.462}, "sites": [["Ce", "8h", 0.1993, 0.4007, 0], ["U", "2a", 0, 0, 0], ["O", "4d", 0, 0.5, 0.25], ["O", "16i", 0.0983, 0.1919, 0.241]]}}, "values": {"formation_energy_eV_per_atom": -3.765, "energy_above_hull_meV_per_atom": 7, "band_gap_eV": 0.0, "states_at_fermi_level_per_eV_per_atom": 0.51, "unenhanced_sommerfeld_coefficient_mJ_per_K2_per_mol_of_atoms": 1.2, "density_g_per_cm3": 7.86, "volume_Å3_per_atom": 13.51, "magnetic_order": "ferromagnetic", "kind_of_order_is_decided_in_this_method": true, "net_moment_μB_per_formula_unit": 2.0, "band_gap_with_spin_orbit_eV": 0.0, "states_at_fermi_level_with_spin_orbit_per_eV_per_atom": 0.56, "dimensions_of_bonding": 3, "is_polar": false, "nearest_neighbours_Å": {"U–O": 2.29, "Ce–O": 2.35}, "neighbours": {"Ce": "8 O at 2.35 to 2.40 Å [CeO₈ cube]", "U": "8 O at 2.29 Å [UO₈ cube]", "O1": "4 Ce at 2.35 Å", "O2": "1 U at 2.29 Å and 3 Ce (1 at 2.38, 1 at 2.39 and 1 at 2.40 Å)"}, "shortest_distances_of_other_pairs_Å": {"Ce–Ce": 3.84, "Ce–U": 3.86}, "lowest_mixture_of_other_formulas": [{"formula": "Ce2UO6", "space_group": "P-3m1", "share_of_atoms": 0.6, "formation_energy_eV_per_atom": -3.775, "structure_is_from": "the Materials Project"}, {"formula": "CeO2", "space_group": "Fm-3m", "share_of_atoms": 0.4, "formation_energy_eV_per_atom": -3.768, "structure_is_from": "the Materials Project"}], "energy_above_that_mixture_meV_per_atom": 7}, "notes_on_the_results": {"notes": ["Through its 8 O, Ce shares edges with 9 Ce and 3 U. Through its 8 O, U shares edges with 12 Ce.", "Another structure of this formula, one built by analogy in space group C2/m, lies 4 meV per atom below the crystal, which counts as a tie, and has nearly the same volume.", "An order of the f orbitals strains the crystal by up to 1.6% and shifts atoms by up to 0.06 Å, which is averaged out in the structure that is given. Before that averaging, U has 8 O (4 at 2.22 and 4 at 2.36 Å).", "Occupations of the f shells' natural orbitals, out of 1 for each spin, with U = 1 eV on Ce and 1 eV on uranium: half of Ce, majority 0.14, 0.12, 0.07, 0.06, 0.04, 0.03 × 2 and minority 0.13, 0.06, 0.05 × 2, 0.03 × 3; half of Ce, majority 0.47, 0.10, 0.04, 0.03 × 2, 0.02 × 2 and minority 0.09, 0.03 × 3, 0.02 × 3; U, majority 0.97, 0.26, 0.20, 0.11, 0.10, 0.09, 0.08 and minority 0.21, 0.13, 0.10, 0.09, 0.08, 0.07, 0.05. These 5f orbitals are found without spin–orbit coupling, which would mix them, so the real states are combinations of them.", "The electrons with a U may settle in several states, and this is the lowest that a search found in this cell. The orbitals with a U have less symmetry than the starting structure, and the atoms were free to follow. An order of f orbitals can distort a crystal far more here than it really does.", "Its Fermi level lies about 0.1 eV above a gap of about 0.8 eV, with 1 electron between them for every 15 atoms.", "The crystal comes out as a metal with its U, which suits insulators: a U favours moments, and an order of charges or orbitals that would open a gap can be missed."]}, "run_times": {"relaxation_and_ground_state": ["The learned potential PET-OMat, first guess at the structure, which DFT may not use (15 atoms): 10 s on 4 vCPUs (AMD EPYC).", "r²SCAN+U single point, 11 runs (15 atoms): from 17 s to 3.5 min (both of those: 45 k-points, spin-polarised) on 4 vCPUs, summing to 20 min.", "r²SCAN+U single point, 19 runs (spin-polarised): from 39 s (15 atoms, 144 k-points, light settings) to 8.7 min (15 atoms, 576 k-points) on 16 vCPUs, summing to 63 min.", "r²SCAN+U single point, 2 runs (30 atoms, 288 k-points, spin-polarised): 16 to 41 min each on 32 vCPUs (Intel Xeon).", "r²SCAN+U search for the lowest filling of the orbitals, 3 runs (15 atoms, spin-polarised, light settings): from 1.7 min (3×3×3 k-mesh) to 2.0 min (18 k-points) on 4 vCPUs, summing to 5.5 min.", "r²SCAN+U relaxation, with its SCF unconverged, 2 runs (spin-polarised): 4.9 min (15 atoms, 180 k-points, 8 steps) and 17 min (30 atoms, 120 k-points) on 16 vCPUs.", "r²SCAN+U relaxation, 2 runs (15 atoms, 180 k-points, spin-polarised): 3.2 min (4 steps) and 68 min (17 steps) on 16 vCPUs (Intel Xeon).", "r²SCAN+U relaxation (30 atoms, 120 k-points, spin-polarised, 10 steps): 84 min on 32 vCPUs (Intel Xeon).", "r²SCAN+U single point, with its SCF unconverged (30 atoms, 288 k-points, spin-polarised): 18 min on 32 vCPUs (Intel Xeon).", "r²SCAN+U single point, out of memory (60 atoms, 144 k-points, spin-polarised): 25 s on 32 vCPUs (Intel Xeon).", "r²SCAN+U single point with band energies, 2 runs (15 atoms, 576 k-points, spin-polarised): 4.1 min (bands at 324 k-points) and 6.2 min (bands at 46 k-points) on 16 vCPUs (Intel Xeon).", "r²SCAN+U single point with density of states (15 atoms, 135 k-points, 1,080-point k-mesh for the density of states, spin-polarised): 79 s on 16 vCPUs (Intel Xeon).", "r²SCAN+U+SOC single point with density of states (15 atoms, 135 k-points, 1,080-point k-mesh for the density of states): 16 min on 16 vCPUs (Intel Xeon).", "Together these used 135 vCPU-hours."]}}